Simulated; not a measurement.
{"property": "binding of a point defect to a dislocation", "host": "Si", "host_structure": "diamond-cubic", "dislocation": "30° Shockley partial", "burgers_vector": "1/6⟨112⟩, 2.22 Å long", "line": "⟨110⟩", "glide_plane": "{111}", "form": "glide set, with its core atoms paired along the line", "defect": "interstitial He", "series": ["Interstitials at the 30° Shockley partial in Si, by defect", "Interstitial He at the dislocations of Si, by dislocation", "Interstitial He at the 30° Shockley partial in diamond-cubic elements, by host"], "definition": "The defect's energy in the perfect crystal less that at its best place found at the core, each over the same cell without it, so that a positive value means attraction. The defect is defined by the atoms added and removed, and may take any shape. The main value has the Fermi level at the middle of each method's own gap, and on each side the charge that HSE06 makes stable there, among those found. The cores' own bands keep their filling.", "cell": "A periodic cell of 576 atoms, 15.4 Å long along the line, has two straight dislocations of opposite sign, joined by a ribbon of intrinsic stacking fault. Each lies 18 Å from the nearest other, and the cell was strained to cancel its mean stress, except along the line. One dislocation takes the defect.", "method": "Plane-wave PAW DFT in our DFT code, at 0 K, with no vibrations or spin–orbit coupling. Every run has a cutoff of 330 eV (the middle of its fade, and below the program's default for many elements) and Gaussian smearing of 0.01 eV. r²SCAN relaxed the structures, at its own lattice. The values in HSE06 and a dielectric-dependent r²SCAN hybrid (8.5% exact exchange, which is 1/ε∞ in r²SCAN) are single points on those. Each supercell's energy follows our DFT code's search for lower electronic states, magnetic ones included. The reference is a perfect supercell of 576 atoms with the same length along the line. Forces are under 0.02 eV/Å, at the k-point (¼, ¼, ¼). Charged cells have Kumagai and Oba's correction, with r²SCAN's static permittivity (a mean of 11.7), and the two cells are aligned by the potential at the atoms farthest from the cores. A charge counts only where our own test finds its carriers bound to the defect, and not spread through the cell or along a core. A carrier that only a hybrid's own relaxation would trap is missed.", "search": "At the core the learned potential PET-MAD made 96 relaxations, from unlike hollows and other places and from random leaps. At each charge of the main search another learned potential relaxed 76 starts. DFT relaxed 7 structures: the lowest of those, and at other charges its own lowest. The perfect crystal was searched likewise, with 2 in DFT.", "known_errors": "This kind of calculation missed its small check against measurements. In Si, r²SCAN binds neutral O 44% and neutral B 90% more strongly than measured, and neutral Au 53% more weakly, though measurements average over sites. A weaker check of sites, mostly against images of nitride alloys, passed with 9 of 10: in eight cases in GaN, AlN and diamond (four from one experiment) r²SCAN puts the solute on the observed side of the core, as its size alone would, and in GaN it picks the dislocation that gathers more Al, but not the one that gathers more Mg. Binding energies in other hosts, and the charge levels, are unchecked. In 15 repeats, a cell with 1.8 times the atoms changed r²SCAN's binding by 0.025 eV (3%) on average, and by up to 0.08 eV (20%) for a charged dopant in GaAs. In 5, a longer line changed it by 0.016 eV (1%) on average. In 29 random cases, two searches from different seeds, one twice as wide and neither with exchanges of atoms, gave main values within 0.05 eV in 25. For a vacancy and an interstitial in SiC they differed by 0.6 and 0.7 eV (19 and 66%). In 6 cases the energy at some charge differed by over 0.1 eV, so the other charges and the levels are less sure. On 67 bindings in 14 semiconductors, r²SCAN in VASP differed by 0.024 eV (2%) on average, and at most by 0.18 eV (43%), for Cu in InP. That leaves out five in which VASP ended in another spin state, and those in which it gave no value. In 58 tests of r²SCAN, PBEsol and RPBE on small cells, these settings gave forces within 0.5% of those at 600 eV with the default cores.", "charge": {"at_the_core": 0, "in_the_perfect_crystal": 0}, "binding_energy_eV": {"r²SCAN": 0.71, "HSE06": 0.68, "dielectric-dependent r²SCAN hybrid": 0.71}, "agreement": "All find attraction. They span 0.03 eV, or 4% of their mean size.", "by_charge": {"+2": {"r²SCAN at the core": "leaves holes in a band", "r²SCAN in the perfect crystal": "not calculated"}, "0": {"r²SCAN at the core": "11 Si at 2.61–3.26 Å, 0.0 μB", "r²SCAN in the perfect crystal": "10 Si at 2.40–2.74 Å, 0.0 μB", "binding_eV": {"r²SCAN": 0.71, "HSE06": 0.68}}, "−2": {"r²SCAN at the core": "leaves electrons in a band", "r²SCAN in the perfect crystal": "not calculated"}}, "charge_levels": {"about": "Transitions between the charges that count, in eV above the perfect crystal's valence edge, so with no shallow, hydrogen-like ones. HSE06 has only the charges that r²SCAN makes stable in or near its gap, at the core or in the crystal. The core's are given only within the window in which the clean core stays neutral, as judged by the clean array's bands and by opening a bond to trap two carriers.", "r²SCAN": {"crystal's_gap": 0.77, "in_the_perfect_crystal": "none found", "window": [0.14, 0.73], "at_the_core": "none found", "binding_eV_with_the_Fermi_level_at_the_window's_ends": [0.71, 0.71]}, "HSE06": {"crystal's_gap": 1.15, "in_the_perfect_crystal": "none found", "window": [0.16, 1.11], "at_the_core": "none found", "binding_eV_with_the_Fermi_level_at_the_window's_ends": [0.68, 0.68]}}, "by_place": {"about": "r²SCAN's binding at each unlike place that it relaxed, with the charge 0 there and in the perfect crystal.", "columns": ["x from the core's middle (Å)", "y", "the clean site's volume (% over the crystal's)", "nearest atoms", "binding (eV)"], "rows": [[0.1, -0.4, 4.7, "11 Si at 2.61–3.26 Å", 0.71], [4.1, -1.4, 3.0, "10 Si at 2.46–3.01 Å", 0.3], [0.5, -1.4, 4.2, "10 Si at 2.47–3.02 Å", 0.23], [-2.8, -4.1, 2.2, "10 Si at 2.41–2.80 Å", 0.07]]}, "structures_in_r²SCAN": {"about": "Of the main states. Atoms are given in Å from the guest, with z along the line, and at the core y normal to {111}. The crystal's nearest neighbours are 2.36 Å apart. An interstitial's clean site is the six nearest atoms of the clean cell. A Löwdin charge depends on its basis, and suits only a comparison of the two places.", "clean_core": {"period_ang": 7.7, "in_7.70_ang_of_line": {"rings_of_3_4_5_or_7_atoms": {"5": 3}, "atoms_without_their_four_usual_neighbours": {}}, "shortest_and_longest_bonds_ang": {"Si–Si": [2.31, 2.46]}, "least_and_greatest_bond_angle_deg": [90, 126]}, "at_the_core": {"ang_from_the_core's_middle": 0.4, "side": "level with its middle", "clean_site's_Voronoi_volume_percent_over_the_crystal's": 4.7, "electron's_potential_energy_at_the_clean_site_over_the_far_atoms'_eV": -0.09, "nearest_atoms": "11 Si at 2.61–3.26 Å", "host_atoms_that_moved_over_0.3_bonds": 0, "Lowdin_charge_e": 0.03, "moment_added_to_the_cell_muB": 0.0, "atoms": ["He 0.00 0.00 0.00", "Si 1.94 0.24 1.73", "Si -1.99 0.26 -1.68", "Si -0.01 1.23 -2.63", "Si -0.01 1.23 2.68", "Si 1.68 -2.10 1.23", "Si -1.79 -2.07 -1.19", "Si -0.60 -2.83 0.83", "Si 2.04 0.22 -2.28", "Si -2.08 0.25 2.32", "Si 3.01 1.04 -0.25", "Si -3.07 1.03 0.30", "Si 1.70 -2.11 -2.65", "Si -1.80 -2.08 2.68", "Si 0.00 3.48 -1.94", "Si -0.02 3.49 2.04", "Si 2.80 -2.91 -0.70", "Si -0.59 -2.83 -3.03"]}, "in_the_perfect_crystal": {"nearest_atoms": "10 Si at 2.40–2.74 Å", "host_atoms_that_moved_over_0.3_bonds": 0, "Lowdin_charge_e": 0.06, "moment_added_to_the_cell_muB": 0.0, "relaxation_volume_from_the_cell's_pressure_ang3": 4.4, "atoms": ["He 0.00 0.00 0.00", "Si 2.27 0.80 0.00", "Si -1.13 0.80 -1.96", "Si -1.13 0.80 1.96", "Si 0.00 -2.41 0.00", "Si 1.12 1.58 -1.93", "Si 1.12 1.58 1.93", "Si 2.23 -1.58 0.00", "Si -1.12 -1.58 -1.93", "Si -1.12 -1.58 1.93", "Si -2.23 1.58 0.00"]}}, "run_times": ["r²SCAN relaxation of the host alone in the dipole's cell, with a search for lower electronic states, in our DFT code (576 atoms): 293 s on 32 vCPUs (AMD EPYC).", "a search of a defect's sites and shapes, with the learned potential PET-MAD, 2 runs (576 atoms): 179 to 430 s each on 16 vCPUs (AMD EPYC).", "r²SCAN relaxation of the defect in the dipole's cell, with a search for lower electronic states, in our DFT code, 7 runs (577 atoms): 27 to 28 s each on one H100.", "relaxations with a learned potential, and not DFT, 6 runs (577 atoms): 9 to 18 s each on one shared H100.", "HSE06 single point of the defect in the dipole's cell, with a search for lower electronic states, in our DFT code (577 atoms): 45 s on one H100.", "HSE06 single point of the host alone in the dipole's cell, with a search for lower electronic states, in our DFT code (576 atoms): 46 s on one H100.", "r²SCAN relaxation of carriers that the clean core traps, in the dipole's cell, with a search for lower electronic states, in our DFT code, 2 runs (576 atoms): 335 to 360 s each on 32 vCPUs (AMD EPYC).", "dielectric-dependent r²SCAN hybrid single point of the defect in the dipole's cell, with a search for lower electronic states, in our DFT code (577 atoms): 60 s on one H100.", "dielectric-dependent r²SCAN hybrid single point of the host alone in the dipole's cell, with a search for lower electronic states, in our DFT code (576 atoms): 57 s on one H200.", "r²SCAN relaxation of the host alone in the perfect supercell, with a search for lower electronic states, in our DFT code (576 atoms): 321 s on 32 vCPUs (AMD EPYC).", "r²SCAN relaxation of the defect in the perfect supercell, with a search for lower electronic states, in our DFT code, 2 runs (577 atoms): 25 to 29 s each on one H100.", "HSE06 single point of the defect in the perfect supercell, with a search for lower electronic states, in our DFT code (577 atoms): 46 s on one H100.", "HSE06 single point of the host alone in the perfect supercell, with a search for lower electronic states, in our DFT code (576 atoms): 47 s on one H100.", "dielectric-dependent r²SCAN hybrid single point of the defect in the perfect supercell, with a search for lower electronic states, in our DFT code (577 atoms): 60 s on one H100.", "dielectric-dependent r²SCAN hybrid single point of the host alone in the perfect supercell, with a search for lower electronic states, in our DFT code (576 atoms): 56 s on one H200."]}